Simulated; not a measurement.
{"formula": "SrMoSiO5", "space_group": "C2/c", "property": "surface energy and band edges", "of": {"face": "(1 1 0)", "terminations": ["half a plane of Sr, with SiO at 0.10 Å beneath it as cut", "half a plane of Sr, with O at 0.29 Å beneath it as cut"]}, "method": {"name": "r²SCAN+U (U = 2.7 eV on Mo) on a slab", "program": "dft"}, "notes": ["The cut leaves half of one plane on each side, and a face that ends in a whole plane can have very different values.", "The cut breaks 13.7 Sr–O (2.46 to 2.72 Å), 2.5 Mo–O (2.08 Å) and 2.5 Si–O (1.64 Å) bonds per nm², besides 2.5 Sr–O (3.35 Å) contacts, for the two new faces together.", "The slab's two sides differ, so its energy and stress are their means, and any pair of numbers is in the order of the terminations.", "With a U, the d or f electrons at a face may have several states, and no other was sought.", "The slab is bare and stoichiometric. A learned potential (PET-OMat) chose its cut.", "The remaining notes are on the crystal's structure and ground state.", "The gap in r²SCAN+U may be too narrow, but a U on Mo or W can also open a gap in a crystal that is really a metal.", "r²SCAN+U can choose the wrong magnetic order, or give one to a crystal that really has none."], "caution": "Some of these results are doubtful; see the notes after them.", "values": {"mean_surface_energy_J_per_m2": null, "ionisation_energy_eV": null, "electron_affinity_eV": null}, "structure": {"cell": {"a": 6.795, "b": 9.088, "c": 7.295, "beta": 114.25}, "sites": [["Sr", "4e", 0, 0.3338, 0.25], ["Mo", "4a", 0, 0, 0], ["Si", "4e", 0, 0.6852, 0.25], ["O", "4e", 0, 0.0629, 0.25], ["O", "8f", 0.0975, 0.2145, 0.6197], ["O", "8f", 0.1838, 0.4258, 0.9045]], "relaxed_in": "r²SCAN+U (U = 2.7 eV on Mo)", "starting_structure": "a calculated one from the Alexandria database", "slab": {"atoms": 96, "thickness_A": 15.4, "surface_cell": {"a": 7.3, "b": 11.35, "gamma": 75.8}}}, "ground_state": {"method": "r²SCAN+U", "program": "dft", "energy_above_hull_meV_per_atom": 2, "magnetic_order": "antiferromagnetic"}, "notes_on_the_results": {"notes": ["As cut, the slab has an electric field inside, from a polar cut or from charge that passes between its sides, and it wasn't relaxed. Another termination of this face needn't have one. Such a field tilts a slab's levels, and makes its energy depend on its thickness. So its figures are unreliable, and none is given as a value."], "on_the_method": {"known_error": "None applies, since it gives no value."}}, "run_times": {"this_property": ["The learned potential PET-OMat, first guess at the structure, which DFT may not use (32 atoms): 8 s on 4 vCPUs (Intel Xeon).", "The learned potential PET-OMat, screening and relaxations of candidate slabs, 4 runs: from 2.8 min (at most 96 atoms, 1 face) to 11 min (at most 96 atoms, 10 faces) on 16 vCPUs (AMD EPYC), summing to 25 min.", "r²SCAN+U relaxation in a fixed cell, 11 runs (spin-polarised): from 47 s (32 atoms, 30 k-points, 6 steps) to 11 min (160 atoms, 6 k-points, cell with vacuum, 7 steps) on 16 vCPUs (AMD EPYC), summing to 39 min.", "r²SCAN+U single point, 21 runs (spin-polarised): from 13 s (32 atoms, 36 k-points) to 21 min (96 atoms, 40 k-points, cell with vacuum) on 16 vCPUs (AMD EPYC), summing to 76 min.", "r²SCAN+U single point with band energies, 4 runs (spin-polarised): from 12 s (32 atoms, 3×3×3 k-mesh, bands at 1 k-point) to 16 min (160 atoms, 12 k-points, bands at 17 k-points, cell with vacuum) on 16 vCPUs (AMD EPYC), summing to 28 min.", "HSE06 single point with band energies, 2 runs (32 atoms, 3×3×3 k-mesh, bands at 5 k-points, spin-polarised): 67 to 89 s each on 16 vCPUs (AMD EPYC).", "PBEsol+U single point, 2 runs (32 atoms, 8 k-points, spin-polarised): 11 to 13 s each on 4 vCPUs (AMD EPYC).", "PBEsol+U search for the lowest filling of the orbitals (32 atoms, 8 k-points, spin-polarised, light settings): 1.7 min on 4 vCPUs (AMD EPYC).", "HSE06 single point, unfinished (64 atoms, 6 k-points, spin-polarised, cell with vacuum): 13 h on 16 vCPUs (AMD EPYC).", "HSE06 single point, unfinished (96 atoms, 6 k-points, spin-polarised, cell with vacuum): 5.1 h on 32 vCPUs (AMD EPYC).", "HSE06 single point (64 atoms, 6 k-points, spin-polarised, cell with vacuum): 74 min on 32 vCPUs (AMD EPYC).", "Together these used 448 vCPU-hours.", "These runs were for 4 cuts of its faces together."]}}